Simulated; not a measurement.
{"formula": "K2HfTeO6", "space_group": "Fm-3m", "property": "effective masses", "method": {"name": "r²SCAN without spin–orbit coupling or phonons, as the bare bands' conductivity masses, averaged over each edge's carriers at 300 K", "program": "The DFT code and BoltzTraP2 26.3.1", "known_error": "In our tests against HSE06 with spin–orbit coupling, r²SCAN's mean masses were 8% off for the electrons of 12 semiconductors and 13% off for the holes of nine, which were mostly too light."}, "notes": ["The distance to the next band is the least at one k-point, among the states within 0.1 eV of the edge.", "The remaining notes are on the crystal's structure and ground state.", "The gap in r²SCAN is typically 20 to 30% too narrow, by our tests."], "structure": {"cell": {"a": 8.008}, "sites": [["K", "8c", 0.25, 0.25, 0.25], ["Hf", "4a", 0, 0, 0], ["Te", "4b", 0.5, 0.5, 0.5], ["O", "24e", 0.2595, 0, 0]], "relaxed_in": "r²SCAN", "starting_structure": "a calculated one from the Open Quantum Materials Database"}, "values": {"electron_mass_mₑ": 0.44, "electron_density_of_states_mass_mₑ": 0.9, "effective_density_of_conduction_states_at_300_K_per_cm3": 2.2e+19, "conduction_bottom_at": "X", "distance_to_the_next_conduction_band_eV": 2.47, "hole_mass_mₑ": 2.0, "hole_density_of_states_mass_mₑ": 7.7, "effective_density_of_valence_states_at_300_K_per_cm3": 5.4e+20, "valence_top_at": "Γ", "distance_to_the_next_valence_band_eV": 0.0}, "ground_state": {"method": "r²SCAN", "program": "dft", "energy_above_hull_meV_per_atom": 0, "magnetic_order": "none"}, "notes_on_the_results": {"notes": ["Three bands meet at the valence top, to within 5 meV."]}, "run_times": {"this_property": ["r²SCAN single point with band energies, 3 runs (10 atoms, 4×4×4 k-mesh): from 6 s (bands at 22 k-points) to 14 s (bands at 129 k-points) on 4 vCPUs (AMD EPYC), summing to 28 s.", "r²SCAN single point with band energies, 3 runs (10 atoms, 4×4×4 k-mesh): from 6 s (bands at 239 k-points) to 10 s (bands at 320 k-points) on 16 vCPUs, summing to 24 s.", "BoltzTraP2, band interpolation and Boltzmann transport (10 atoms, 4 bands, 376 irreducible k-points): 13 s on 4 vCPUs (Intel Xeon).", "Together these used 9.1 vCPU-minutes."]}}